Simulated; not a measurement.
{"material": "amorphous SiO₂/largely crystalline HfO₂ with an oxide layer of 75% Sc and 25% La", "family": "dipole layers between amorphous silica and largely crystalline hafnia", "design": {"dopant": "La", "codopant": "Sc", "share": 75}, "added_cations_1e14_per_cm2": {"La": 1.81, "Sc": 5.44}, "method": "Learned potentials made this structure. NEP89 quenched the two films, and PET-MAD relaxed them, and then, with every mass set to 25 u, melted the middle of the stack at 5000 K, held it at 3200 K for 4.5 ps, cooled it to 1400 K in 9 ps and then to 100 K, and relaxed it. r²SCAN at 500 eV (PAW, Γ point, dipole correction) then relaxed it for up to 12 steps, towards 0.12 eV/Å. Atoms tagged 0 stayed where the potentials put them, and those tagged 2 moved as one body. The undoped stacks' and crystalline oxides' values were calculated beforehand in the DFT code, with the same PAW files. A threshold shift is the vacuum step of a blank, which is the same stack with a layer of HfO₂, less this stack's.", "check_against_measurements": "This method missed its check: for six elements, differences between mean shifts were 0.32 V off, where 0.25 was allowed and predicting no change gives 0.44. That supports a large change's direction, and not its size. The other quantities are unchecked. Measured with Sc alone, in other stacks: −0.05 V for a whole film of its oxide, with fixed charge taken out (Adachi et al., ECS Transactions 11(4), 157, 2007).", "limits": "There is no silicon channel, gate metal or fixed charge, and the layer was put at the interface by hand. The potentials have no explicit long-range electrostatics. PET-MAD's energies favour large dipoles more than r²SCAN's do, so it probably exaggerates differences between layers. The slab's free faces can set its gap. The melt's height is fixed by an assumed volume for each oxide, which the added thickness mostly repeats.", "note": "This is one small glass. Its step scatters from glass to glass by 0.6 to 1.2 V, depending on the layer, so only the mean of many is a prediction. A state's shares are as the DFT code divides it among the atoms, and another division would give other shares.", "zero_of_the_shifts": "The blank only adds HfO₂ to HfO₂, which should shift nothing, yet its vacuum step lies 0.26 ± 0.05 V from that of the stack with no layer, for an unknown cause. So the zero of these shifts is unsure by about that much, and those from the blank were mostly more negative than the measured ones.", "threshold_shift_of_all_cells_V": {"mean": -0.344, "standard_error": 0.061, "cells": 128, "mean_from_the_stack_with_no_layer": -0.079}, "r2SCAN": {"vacuum_step_hafnia_less_silica_eV": -1.792, "slab_gap_eV": 3.845, "highest_filled_state_shares": {"O": 0.95, "Si": 0.0, "Hf": 0.03, "Sc": 0.01, "La": 0.01}, "lowest_empty_state_shares": {"O": 0.44, "Si": 0.0, "Hf": 0.56, "Sc": 0.0, "La": 0.0}, "threshold_shift_V": 0.272, "largest_force_left_eV_per_angstrom": 0.101, "dopants": {"La": {"effective_coordination_number": 6.66, "oxygen_bond_angstrom": 2.5, "share_of_its_oxygens_on_Si": 0.4, "share_of_its_oxygens_on_Hf": 0.6}, "Sc": {"effective_coordination_number": 5.17, "oxygen_bond_angstrom": 2.103, "share_of_its_oxygens_on_Si": 0.39, "share_of_its_oxygens_on_Hf": 0.71}}, "Si_O_Si_bridges": 42, "oxygens_on_one_Si": 13, "O_O_bonds": 0}, "structure_from_the_learned_potentials": {"cell_angstrom": [10.5, 10.5, 29.0], "elements": "O Si O Si O O O Si O O Si Si O O Si Si O Si O Si O O O O O O Si O O Si Si O Si O O O O O O O O O Si O Si Si Si Si O O O O O O O O Si Si O O O O Si Si O O Si O O O O Si O O Hf O Hf O O O O O O O Hf Hf O Hf O O O O O O O O O O O Hf O Hf O O O Hf Hf O Hf O Hf O O O O Hf O O O O O Hf Hf Hf O Hf O Hf O O O O O Hf Hf O Hf Hf Hf O Hf O Hf O O Sc Sc La O O O Sc O Sc O O La O Sc Sc O O O O", "tags": "10011010111001110001011000111001110010000001100101111000100010110011111012112111111111122212211122222221211122212221212122211111222121122221112211111111111111111111", "positions_angstrom": [[6.304, 1.425, 12.387], [8.084, 5.656, 6.605], [2.458, 1.23, 7.802], [1.901, 1.999, 11.063], [4.042, 6.167, 9.993], [4.621, 7.228, 5.51], [2.458, 2.979, 9.87], [8.967, 0.831, 7.19], [4.126, 7.559, 12.203], [5.814, 8.508, 10.556], [3.77, 4.192, 17.48], [7.81, 8.662, 6.807], [7.625, 8.585, 8.44], [8.164, 6.67, 10.57], [3.177, 6.511, 11.35], [6.736, 9.383, 9.571], [8.011, 5.58, 8.234], [2.859, 3.557, 5.772], [8.404, 7.239, 6.278], [8.02, 6.898, 12.165], [5.014, 1.647, 7.248], [9.489, 10.053, 13.468], [0.547, 2.69, 11.591], [6.356, 9.006, 6.175], [0.539, 3.223, 7.97], [4.599, 8.04, 7.974], [7.109, 1.517, 11.022], [9.498, 4.434, 10.17], [6.794, 0.019, 16.664], [5.016, 5.669, 5.924], [3.93, 6.607, 8.4], [7.535, 10.489, 10.486], [1.233, 7.396, 9.211], [9.938, 3.873, 17.331], [9.648, 1.973, 6.241], [4.716, 5.544, 7.502], [1.375, 0.686, 10.271], [10.43, 6.488, 8.958], [6.643, 5.344, 5.84], [5.637, 10.237, 8.763], [2.336, 6.854, 8.158], [2.965, 3.714, 7.384], [6.07, 1.26, 8.395], [8.458, 2.384, 11.311], [5.462, 8.499, 12.135], [10.417, 3.417, 6.451], [4.815, 8.59, 6.444], [10.235, 9.033, 12.521], [9.85, 0.458, 8.484], [10.029, 9.543, 10.983], [3.597, 2.542, 17.617], [2.992, 1.722, 12.172], [1.77, 7.104, 10.737], [3.967, 4.629, 5.177], [7.546, 1.38, 7.748], [0.984, 8.976, 9.049], [8.644, 4.777, 14.022], [3.644, 0.997, 6.659], [3.87, 9.921, 6.229], [9.304, 4.615, 6.22], [2.641, 5.557, 12.566], [1.226, 3.705, 5.469], [9.031, 5.808, 9.473], [9.658, 3.46, 11.452], [8.76, 9.914, 6.402], [3.258, 1.998, 5.413], [0.229, 10.237, 9.679], [8.103, 3.305, 14.446], [6.187, 2.111, 9.783], [1.156, 8.463, 13.066], [9.778, 5.647, 14.865], [2.073, 2.758, 8.336], [1.561, 8.724, 16.434], [3.186, 9.12, 22.001], [6.173, 6.843, 16.392], [6.198, 8.172, 18.113], [1.434, 8.006, 22.286], [3.542, 0.805, 15.011], [10.136, 9.289, 18.974], [2.474, 10.487, 18.733], [6.388, 2.572, 17.451], [8.551, 2.467, 20.071], [5.014, 0.488, 18.78], [9.503, 10.143, 16.506], [2.975, 6.313, 19.78], [3.211, 1.674, 19.526], [4.742, 7.61, 20.14], [10.184, 0.093, 23.389], [8.433, 4.191, 23.815], [4.932, 4.19, 23.823], [8.365, 7.829, 20.143], [8.436, 1.385, 23.764], [1.436, 9.445, 23.813], [4.96, 2.582, 20.203], [7.343, 5.35, 15.497], [10.151, 6.963, 17.545], [10.183, 9.121, 22.0], [8.432, 9.443, 23.815], [4.933, 6.634, 23.766], [3.185, 5.34, 23.391], [10.181, 1.344, 21.804], [3.186, 0.09, 23.392], [1.431, 6.635, 23.758], [7.581, 8.109, 15.858], [1.43, 1.386, 23.762], [9.537, 0.523, 19.969], [10.351, 3.681, 19.177], [9.79, 4.452, 12.762], [6.684, 0.091, 23.391], [3.186, 3.871, 22.0], [8.432, 2.755, 22.289], [4.354, 9.423, 16.607], [6.68, 3.872, 22.002], [3.186, 1.344, 21.809], [4.934, 9.442, 23.818], [1.554, 6.71, 16.856], [6.678, 6.594, 21.809], [3.096, 7.295, 18.029], [6.681, 9.122, 21.999], [1.58, 2.751, 20.14], [10.183, 6.593, 21.805], [8.432, 8.006, 22.289], [6.682, 5.34, 23.393], [10.17, 6.956, 19.638], [4.998, 4.743, 16.539], [7.986, 9.302, 17.511], [4.79, 3.706, 14.157], [4.871, 0.85, 16.588], [1.436, 4.193, 23.815], [3.185, 6.594, 21.808], [4.937, 1.385, 23.768], [5.967, 1.561, 14.991], [8.435, 6.632, 23.759], [0.69, 10.136, 17.532], [6.578, 1.813, 19.268], [10.185, 3.869, 22.0], [4.934, 8.004, 22.29], [1.435, 2.755, 22.288], [10.185, 5.341, 23.388], [0.016, 1.395, 18.572], [6.364, 3.479, 15.5], [4.649, 6.967, 15.056], [4.933, 2.754, 22.292], [6.682, 1.346, 21.808], [2.552, 4.837, 16.586], [6.697, 6.834, 19.633], [3.647, 5.322, 14.666], [7.47, 10.279, 14.312], [5.118, 9.689, 13.158], [9.168, 5.223, 19.593], [7.154, 5.866, 17.966], [4.273, 9.011, 18.532], [3.948, 4.773, 18.971], [0.702, 6.328, 13.349], [1.917, 6.576, 14.882], [6.939, 8.002, 12.689], [3.137, 8.988, 14.548], [7.748, 0.098, 19.232], [4.531, 1.725, 13.419], [8.904, 5.45, 16.918], [1.212, 5.419, 19.118], [7.634, 5.58, 12.974], [9.493, 7.484, 12.597], [1.474, 7.734, 20.244]]}, "structure_after_r2SCAN": {"cell_angstrom": [10.5, 10.5, 29.0], "elements": "O Si O Si O O O Si O O Si Si O O Si Si O Si O Si O O O O O O Si O O Si Si O Si O O O O O O O O O Si O Si Si Si Si O O O O O O O O Si Si O O O O Si Si O O Si O O O O Si O O Hf O Hf O O O O O O O Hf Hf O Hf O O O O O O O O O O O Hf O Hf O O O Hf Hf O Hf O Hf O O O O Hf O O O O O Hf Hf Hf O Hf O Hf O O O O O Hf Hf O Hf Hf Hf O Hf O Hf O O Sc Sc La O O O Sc O Sc O O La O Sc Sc O O O O", "tags": "10011010111001110001011000111001110010000001100101111000100010110011111012112111111111122212211122222221211122212221212122211111222121122221112211111111111111111111", "positions_angstrom": [[6.344, 1.37, 12.378], [8.084, 5.656, 6.605], [2.458, 1.23, 7.802], [1.855, 2.002, 11.053], [4.04, 6.137, 9.979], [4.621, 7.228, 5.51], [2.437, 2.974, 9.87], [8.967, 0.831, 7.19], [4.059, 7.552, 12.16], [5.792, 8.505, 10.535], [3.584, 4.106, 17.35], [7.81, 8.662, 6.807], [7.625, 8.585, 8.44], [8.129, 6.677, 10.561], [3.151, 6.466, 11.316], [6.731, 9.378, 9.563], [8.011, 5.58, 8.234], [2.859, 3.557, 5.772], [8.404, 7.239, 6.278], [7.941, 6.877, 12.154], [5.014, 1.647, 7.248], [9.472, 10.072, 13.399], [0.552, 2.751, 11.621], [6.356, 9.006, 6.175], [0.539, 3.223, 7.97], [4.599, 8.04, 7.974], [7.125, 1.498, 11.006], [9.492, 4.46, 10.187], [6.565, -0.138, 16.619], [5.016, 5.669, 5.924], [3.93, 6.607, 8.4], [7.549, 10.477, 10.463], [1.228, 7.396, 9.2], [9.782, 3.713, 17.199], [9.648, 1.973, 6.241], [4.716, 5.544, 7.502], [1.28, 0.697, 10.296], [10.43, 6.488, 8.958], [6.643, 5.344, 5.84], [5.637, 10.237, 8.763], [2.336, 6.854, 8.158], [2.965, 3.714, 7.384], [6.07, 1.26, 8.395], [8.471, 2.373, 11.277], [5.397, 8.492, 12.1], [10.417, 3.417, 6.451], [4.815, 8.59, 6.444], [10.172, 9.0, 12.478], [9.85, 0.458, 8.484], [9.967, 9.458, 10.93], [3.379, 2.462, 17.514], [2.959, 1.657, 12.122], [1.75, 7.073, 10.722], [3.967, 4.629, 5.177], [7.546, 1.38, 7.748], [0.984, 8.976, 9.049], [8.542, 4.752, 14.041], [3.644, 0.997, 6.659], [3.87, 9.921, 6.229], [9.304, 4.615, 6.22], [2.621, 5.476, 12.495], [1.226, 3.705, 5.469], [9.022, 5.824, 9.474], [9.639, 3.471, 11.457], [8.76, 9.914, 6.402], [3.258, 1.998, 5.413], [0.189, 10.213, 9.675], [8.013, 3.245, 14.393], [6.188, 2.105, 9.785], [1.086, 8.405, 12.995], [9.686, 5.61, 14.894], [2.073, 2.758, 8.336], [1.275, 8.622, 16.261], [2.918, 8.989, 21.862], [6.004, 6.735, 16.274], [5.958, 8.044, 17.991], [1.166, 7.875, 22.147], [3.429, 0.724, 14.91], [9.859, 9.189, 18.774], [2.207, 10.39, 18.537], [6.179, 2.441, 17.376], [8.298, 2.339, 19.956], [4.749, 0.363, 18.699], [9.201, 10.073, 16.35], [2.711, 6.199, 19.632], [2.97, 1.544, 19.382], [4.472, 7.51, 20.013], [9.916, -0.038, 23.25], [8.165, 4.06, 23.676], [4.664, 4.059, 23.683], [8.112, 7.69, 19.994], [8.168, 1.254, 23.625], [1.168, 9.314, 23.674], [4.697, 2.478, 20.077], [7.234, 5.255, 15.426], [9.942, 6.846, 17.454], [9.915, 8.989, 21.86], [8.164, 9.311, 23.676], [4.665, 6.502, 23.626], [2.917, 5.209, 23.252], [9.913, 1.212, 21.665], [2.918, -0.042, 23.252], [1.163, 6.503, 23.619], [7.436, 7.98, 15.798], [1.162, 1.255, 23.622], [9.295, 0.384, 19.839], [10.126, 3.514, 19.047], [9.726, 4.458, 12.777], [6.416, -0.04, 23.252], [2.918, 3.74, 21.861], [8.164, 2.624, 22.15], [4.128, 9.314, 16.505], [6.412, 3.74, 21.862], [2.918, 1.212, 21.67], [4.666, 9.31, 23.679], [1.304, 6.613, 16.653], [6.41, 6.463, 21.67], [2.799, 7.196, 17.888], [6.413, 8.991, 21.86], [1.329, 2.594, 20.012], [9.915, 6.462, 21.666], [8.164, 7.875, 22.15], [6.414, 5.208, 23.254], [9.928, 6.82, 19.509], [4.818, 4.613, 16.391], [7.758, 9.15, 17.47], [4.73, 3.589, 14.025], [4.698, 0.743, 16.488], [1.168, 4.061, 23.676], [2.917, 6.463, 21.668], [4.669, 1.253, 23.628], [5.868, 1.452, 14.94], [8.167, 6.5, 23.62], [0.416, 10.057, 17.33], [6.328, 1.68, 19.184], [9.917, 3.738, 21.861], [4.666, 7.872, 22.151], [1.167, 2.624, 22.148], [9.917, 5.209, 23.249], [-0.258, 1.279, 18.439], [6.237, 3.364, 15.392], [4.532, 6.848, 14.912], [4.665, 2.622, 22.152], [6.414, 1.214, 21.668], [2.363, 4.75, 16.468], [6.401, 6.703, 19.504], [3.532, 5.191, 14.533], [7.464, 10.227, 14.33], [5.019, 9.7, 13.088], [8.91, 5.085, 19.32], [6.858, 5.71, 17.876], [3.997, 8.895, 18.398], [3.778, 4.726, 18.825], [0.594, 6.258, 13.259], [1.827, 6.502, 14.739], [6.854, 7.976, 12.685], [3.021, 8.901, 14.426], [7.499, -0.035, 19.159], [4.51, 1.578, 13.317], [8.691, 5.304, 16.959], [0.968, 5.248, 19.108], [7.565, 5.55, 12.949], [9.399, 7.474, 12.617], [1.212, 7.643, 20.104]]}, "run_times": ["melt and quench of 2 cells with the learned potential PET-MAD, 64 runs (164 atoms): 1,986 to 5,424 s each on 4 vCPUs (AMD EPYC, Intel Xeon).", "r²SCAN relaxation, 128 runs (164 atoms): 110 to 802 s each on 16 vCPUs (AMD EPYC, Intel Xeon).", "HSE06 single point, 4 runs (164 atoms): 373 to 626 s each on 16 vCPUs (AMD EPYC, Intel Xeon)."]}